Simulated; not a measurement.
{"formula": "Ca5PtAg2", "space_group": "Pbam", "property": "relaxed structure and formation energy", "method": {"name": "r²SCAN", "program": "our DFT code", "known_error": "On alloys and other crystals with few anions or none in our tests, it missed measured formation enthalpies by 0.05 eV per atom and volumes by 1.5% on average. Its competing phases and elements may have used any of our builds. Put on one zero, their energies agreed within 0.13 meV per atom in nine of ten, but about one magnetic run in fifty ended in another state."}, "notes": ["A learned potential took the relaxation's first steps, and DFT finished it. No distortion of lower symmetry was looked for, except any that an order of spins or orbitals brings, so the crystal may be unstable against one.", "The values with spin–orbit coupling rest on a further run, with no atom moved. All the others leave it out. In our tests on six compounds, our DFT code and VASP differed by 0.01 eV per atom on average in the coupling's effect on the formation energy.", "The hull is built from a list of measured and predicted phases of these elements, in the same method. Most of those were relaxed by a learned potential and then loosely by DFT, which in a few left the potential's cell as it was.", "In our tests the cohesive energies of 22 transition metals missed by 0.4 eV per atom on average, and a compound carries its elements' errors in proportion.", "The states at the Fermi level are averaged over about 0.1 eV.", "A label such as Ca1 counts that element's sites, in the structure's order.", "The formation energy is relative to fcc Ca, fcc Pt and fcc Ag.", "Our list of phases has no other structure of this formula, so none was compared."], "values": {"formation_energy_eV_per_atom": -0.446, "energy_above_hull_meV_per_atom": 37, "cohesive_energy_eV_per_atom": 3.18, "band_gap_eV": 0.0, "states_at_fermi_level_per_eV_per_atom": 0.53, "unenhanced_sommerfeld_coefficient_mJ_per_K2_per_mol_of_atoms": 1.25, "density_g_per_cm3": 4.42, "volume_Å3_per_atom": 28.69, "magnetic_order": "none", "formation_energy_with_spin_orbit_eV_per_atom": -0.432, "band_gap_with_spin_orbit_eV": 0.0, "states_at_fermi_level_with_spin_orbit_per_eV_per_atom": 0.54, "dimensions_of_bonding": 3, "is_polar": false, "nearest_neighbours_Å": {"Ca–Pt": 2.82, "Ca–Ag": 3.15}, "neighbours": {"Ca1": "4 Ag at 3.15 Å and 6 Ca (4 at 3.60 and 2 at 3.74 Å)", "Ca2": "1 Pt at 2.82 Å, 4 Ag (2 at 3.26 and 2 at 3.28 Å) and 5 Ca (1 at 3.74, 2 at 3.78 and 2 at 3.81 Å)", "Ca3": "2 Pt at 2.87 Å (104° apart), 3 Ag (1 at 3.21, 1 at 3.30 and 1 at 3.86 Å) and 7 Ca at 3.51 to 3.81 Å", "Pt": "6 Ca (2 at 2.82 and 4 at 2.87 Å) [octahedron, angles 76 to 104°]", "Ag": "9 Ca (8 at 3.15 to 3.30 and 1 at 3.86 Å)"}, "lowest_mixture_of_other_formulas": [{"formula": "Ca7Pt3", "space_group": "Pnma", "share_of_atoms": 0.417, "formation_energy_eV_per_atom": -0.769, "structure_is_by_analogy": true}, {"formula": "Ca5Ag3", "space_group": "I4/mcm", "share_of_atoms": 0.333, "formation_energy_eV_per_atom": -0.257, "structure_is_from": "the Materials Project"}, {"formula": "CaAg", "space_group": "Cmcm", "share_of_atoms": 0.25, "formation_energy_eV_per_atom": -0.306, "structure_is_from": "the Materials Project"}], "energy_above_that_mixture_meV_per_atom": 37}, "structure": {"cell": {"a": 7.977, "b": 12.698, "c": 4.532}, "sites": [["Ca", "2a", 0, 0, 0], ["Ca", "4g", 0.1555, 0.3004, 0], ["Ca", "4h", 0.1758, 0.5832, 0.5], ["Pt", "2c", 0, 0.5, 0], ["Ag", "4h", 0.0543, 0.8313, 0.5]], "relaxed_in": "r²SCAN", "before_relaxation": {"source": "a calculated one from the Alexandria database", "space_group": "Pbam", "cell": {"a": 7.928, "b": 12.672, "c": 4.611}, "sites": [["Ca", "2a", 0, 0, 0], ["Ca", "4g", 0.153, 0.298, 0], ["Ca", "4h", 0.1774, 0.5821, 0.5], ["Pt", "2c", 0, 0.5, 0], ["Ag", "4h", 0.0589, 0.8327, 0.5]]}}, "notes_on_the_results": {"notes": ["No lower state came from starting with parallel spins."]}, "run_times": {"relaxation_and_ground_state": ["The learned potential PET-MAD, first guess at the structure, which DFT may not use (16 atoms): 12 s on 4 vCPUs (AMD EPYC).", "Our DFT code, r²SCAN single point, 2 runs (16 atoms): 19 s (72 k-points, light settings) and 21 s (24 k-points, spin-polarised) on 4 vCPUs (AMD EPYC).", "Our DFT code, r²SCAN single point, 3 runs (16 atoms): from 10 s (72 k-points, spin-polarised, light settings) to 13 s (192 k-points) on 16 vCPUs (AMD EPYC), summing to 36 s.", "Our DFT code, r²SCAN relaxation, 2 runs (16 atoms, 5 steps): 20 s (96 k-points) and 27 s (192 k-points) on 16 vCPUs (AMD EPYC).", "Our DFT code, r²SCAN single point with band energies (16 atoms, 135 k-points, bands at 117 k-points): 19 s on 16 vCPUs (AMD EPYC).", "Our DFT code, r²SCAN single point with density of states (16 atoms, 48 k-points, 384-point k-mesh for the density of states): 16 s on 16 vCPUs (AMD EPYC).", "Our DFT code, r²SCAN+SOC single point with density of states (16 atoms, 48 k-points, 384-point k-mesh for the density of states): 63 s on 16 vCPUs (AMD EPYC).", "Together these used 52 vCPU-minutes."]}}